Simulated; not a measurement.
{"formula": "Y2Pt8As", "space_group": "Amm2", "property": "orbital make-up of the electronic states", "method": {"name": "r²SCAN, with Löwdin's projections of the states", "program": "our DFT code", "known_error": "In our tests on 61 crystals, our DFT code and VASP agreed within 0.05 eV on a centre and 1 point on a share nine times in ten, but another choice of orbitals often changes a share by 10 to 60% of itself, and typically moves a centre by 0.1 eV, or by 0.3 for an early metal's d and 0.7 for a metal's p."}, "notes": ["Our DFT code projects the states on free atoms' orbitals, made orthogonal by Löwdin's method, and our own script averages over energy, so counts and shares are approximate.", "A shell's centre is the mean energy of the middle 80% of its filled states, over all its element's atoms, and its marks are the means around their 10% and 90% points. Its count includes its share of the bonds, so a formally empty shell has one too.", "Energies are from the Fermi level, and states are counted down to −12 eV, or −17 for Y 4d, As 4s and As 4p. A shell may have gaps between its marks, so its centre is a mean and needn't be a level. Weight in a distant band can pull a mark far out, and the centre too.", "Densities of states are of both spins, and are converged to about 5%, except beside narrow peaks and in dips. Those at the Fermi level are averaged over about 0.1 eV, so beside a steep edge they take in its tail.", "The rest of the states lies in shells that aren't named, such as most elements' outer s, or in no orbital, as between the atoms. Most metals' empty p shells aren't projected on, so their neighbours' counts and shares take in part of that weight.", "The d shell of Y is wide enough to take in part of the neighbours' states, so its weight in the filled states and at the Fermi level can be too high.", "These states are calculated without spin–orbit coupling, which would split Pt 5d."], "structure": {"cell": {"a": 4.264, "b": 17.336, "c": 5.482}, "sites": [["Y", "4d", 0, 0.1285, 0], ["Pt", "2a", 0, 0, 0.4318], ["Pt", "2b", 0.5, 0, 0.101], ["Pt", "4d", 0, 0.2018, 0.4843], ["Pt", "4e", 0.5, 0.1127, 0.4469], ["Pt", "4e", 0.5, 0.2463, 0.7331], ["As", "2b", 0.5, 0, 0.6869]], "relaxed_in": "r²SCAN", "starting_structure": "a calculated one, made by putting other elements into a structure from the Materials Project or the Crystallography Open Database and relaxing it with the learned potential PET-OMat"}, "values": {"filled_shells": {"Y 4d": {"electrons_per_atom": 1.9, "centre_eV": -3.24, "lower_mark_eV": -6.3, "upper_mark_eV": -0.8}, "Pt 5d": {"electrons_per_atom": 8.9, "centre_eV": -3.55, "lower_mark_eV": -5.9, "upper_mark_eV": -1.3}, "As 4s": {"electrons_per_atom": 1.6, "centre_eV": -12.72, "lower_mark_eV": -13.5, "upper_mark_eV": -5.4}, "As 4p": {"electrons_per_atom": 3.5, "centre_eV": -5.28, "lower_mark_eV": -7.6, "upper_mark_eV": -1.3}}, "states_at_the_fermi_level_per_eV_per_atom": 0.4, "mean_states_per_eV_per_atom_in_ranges_from_the_fermi_level": {"−1.5 to 0 eV": 0.66, "−0.3 to 0 eV": 0.45, "0 to 0.3 eV": 0.43, "0 to 1.5 eV": 0.44}, "shares_at_the_fermi_level_percent": {"Pt 5d": 60, "Y 4d": 13, "As 4p": 6, "As 4s": 1, "the rest": 20}, "states_at_the_fermi_level_per_eV_per_atom_of_its_element": {"Y 4d": 0.3, "Pt 5d": 0.33, "As 4s": 0.047, "As 4p": 0.25}}, "ground_state": {"method": "r²SCAN", "program": "our DFT code", "energy_above_hull_meV_per_atom": 24, "magnetic_order": "none"}, "notes_on_the_results": {"notes": ["Within 1.5 eV of the Fermi level the density of states, per eV and atom and averaged over about 0.1 eV, is highest (1.10) at the lower end of that range. Within 1.5 eV of the Fermi level it is lowest (0.35) at the upper end of that range."]}, "run_times": {"this_property": ["Our DFT code, r²SCAN single point with density of states (11 atoms, 392 k-points, 2,704-point k-mesh for the density of states): 92 s on 16 vCPUs (AMD EPYC)."]}}